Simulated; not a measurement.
{"formula": "C10H10N2O4", "space_group": "P-1", "property": "spin–orbit splittings at the band edges", "method": {"name": "r²SCAN with spin–orbit coupling", "program": "dft", "known_error": "In our tests on 11 semiconductors with no atom heavier than tellurium, r²SCAN's split-off energies were typically 5% under the measured ones (in Carrier and Wei, arXiv:cond-mat/0403409), while its gaps are usually too narrow, and its spin splittings have had only one test against measurement (Sakano et al., arXiv:1205.3005)."}, "notes": ["The bands, and so the gap, were made self-consistent with spin–orbit coupling, with no atom moved.", "The crystal has an inversion, which with time reversal keeps every level twofold, so no band's spins are split.", "Coordinates of k are in the reciprocal axes of the conventional cell.", "The remaining notes are on the crystal's structure and ground state.", "In a crystal of molecules, the gap in r²SCAN+rVV10 was typically 35 to 45% narrower than by G₀W₀ in our tests."], "structure": {"cell": {"a": 6.74, "b": 7.699, "c": 10.388, "alpha": 76.19, "beta": 79.95, "gamma": 70.36}, "sites": [["C", "2i", 0.2034, 0.3812, 0.3728], ["C", "2i", 0.2361, 0.4839, 0.1412], ["C", "2i", 0.2466, 0.6378, 0.0291], ["C", "2i", 0.2536, 0.4732, 0.8409], ["C", "2i", 0.2548, 0.6266, 0.892], ["C", "2i", 0.2486, 0.8158, 0.0286], ["C", "2i", 0.2457, 0.9188, 0.1313], ["C", "2i", 0.2603, 0.7987, 0.8183], ["C", "2i", 0.2605, 0.8822, 0.6769], ["C", "2i", 0.2998, 0.8154, 0.463], ["H", "2i", 0.0458, 0.3678, 0.3797], ["H", "2i", 0.1496, 0.9167, 0.4338], ["H", "2i", 0.1463, 0.8787, 0.2202], ["H", "2i", 0.1895, 0.0696, 0.0935], ["H", "2i", 0.2228, 0.4269, 0.4596], ["H", "2i", 0.2262, 0.1308, 0.6959], ["H", "2i", 0.3213, 0.247, 0.3629], ["H", "2i", 0.335, 0.6905, 0.4211], ["H", "2i", 0.4266, 0.8794, 0.4313], ["H", "2i", 0.4057, 0.8846, 0.1594], ["O", "2i", 0.2299, 0.5262, 0.2597], ["O", "2i", 0.2341, 0.3325, 0.1267], ["O", "2i", 0.2563, 0.9118, 0.901], ["O", "2i", 0.2852, 0.7516, 0.6051], ["N", "2i", 0.2401, 0.0539, 0.6253], ["N", "2i", 0.2512, 0.35, 0.7962]], "relaxed_in": "r²SCAN+rVV10", "starting_structure": "a measured one from the Crystallography Open Database"}, "values": {"r²SCAN_gap_without_the_coupling_eV": 3.16, "r²SCAN_gap_with_the_coupling_eV": 3.16, "valence_top_at": "near k = (0.42, −0.08, 0.5)", "conduction_bottom_at": "zone-boundary point k = (0.5, 0.5, 0.5)", "valence_spin_splitting_meV": 0, "valence_spin_splitting_coefficient_α_eV_Å": 0, "conduction_spin_splitting_meV": 0, "conduction_spin_splitting_coefficient_α_eV_Å": 0}, "ground_state": {"method": "r²SCAN+rVV10", "program": "dft", "energy_above_hull_meV_per_atom": 298, "magnetic_order": "none"}, "notes_on_the_results": {"notes": ["Without the coupling, neither edge is a threefold level that lies clear of the other bands, so no split-off energy is given.", "The remaining notes are on the crystal's structure and ground state.", "Its volume ends 8% smaller than in the measured structure from which it began. The calculation leaves out thermal and zero-point expansion.", "Another structure of this formula, a measured one (COD 2218458) in space group P2_12_12_1, made of separate C₅H₅O₂N molecules, lies 125 meV per atom below the crystal."]}, "run_times": {"this_property": ["r²SCAN single point, 2 runs (52 atoms): 5 s (18 k-points) and 49 s (90 k-points) on 16 vCPUs (Intel Xeon).", "r²SCAN single point with band energies, 3 runs (52 atoms, 18 k-points): from 13 s (bands at 30 k-points) to 32 s (bands at 93 k-points) on 16 vCPUs (Intel Xeon), summing to 59 s.", "r²SCAN+SOC single point with band energies (52 atoms, 18 k-points, with a search for the band edges over many further k-points): 35 s on 16 vCPUs (Intel Xeon).", "Together these used 39 vCPU-minutes."]}}